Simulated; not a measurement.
{"step": "SiN(CH3)2* → N(CH3)2* + Si*", "face": "PtSi(011)", "about": "Part of a network of reactions for the thermal atomic layer deposition of PtSi on itself. The slab was cut from the crystal at rev-vdW-DF2's lattice (a = 5.657, b = 3.626, c = 5.967 Å), and is 8.2 Å thick, with its lowest 50% of atoms held and Si outermost. In rev-vdW-DF2 it had the lowest surface energy of 37 endings of 9 low-index faces that aren't polar, each in its smallest cell, at chemical potentials midway between those of the film's equilibria with its two neighbouring solids. In rev-vdW-DF2's tests of this slab with Cl, CO and an adatom, a finer k-mesh than the energies' moved an energy of adsorption by up to 0.02 eV (1.4%), and more held layers by 0.11 eV (9.7%), where the percentages are of those energies' mean size.", "method": "Plane-wave PAW DFT in our DFT code. rev-vdW-DF2 made the structures and vibrations, from starts that learned potentials proposed, and r²SCAN+rVV10, optB88-vdW and RPBE are single points on those structures. optB88-vdW is close kin to rev-vdW-DF2, so their agreement shows little, and RPBE has no dispersion, so it binds large fragments too weakly. A star marks what is adsorbed. Each fragment is alone in its cell on a clean face, where a film that grows is crowded and rough. Energies are electronic, with no zero-point energy unless they say so. The slab is Pt48Si48, with its lowest 48 atoms held, in a cell of 1.58 nm² by 25 Å, with a dipole correction. Its k-mesh is 2×2 shifted for structures and 2×2 shifted for energies, which are extrapolated from a Gaussian smearing of 0.2 eV. Each energy had a search for lower electronic states. rev-vdW-DF2's also tested for a magnet, and the other methods have spin only where it found one. Wavenumbers are with the slab held still, so by the reduced mass the stretch of a bond to one of its atoms is too low, by up to about half where that atom is much the lighter. Reactants and products are each at their lowest found, and apart, from runs that aren't among those timed here. Atoms count as bonded within 1.22 times the sum of their covalent radii plus 0.1 Å, and hollows of different stacking aren't told apart.", "search": "The learned potential PET-MAD began 18 scans and 40 guesses with the bonds half made, and refined the lowest, which it also tried at 24 other places. Another learned potential climbed from 32 copies of the lowest tops. DFT tried 4 of the lowest paths, and a lower one may exist. Moves between sites and conformers are taken to be faster than the step. One calculator jumped between all these structures, which is the likely cause of any warning on its trajectory's energy.", "known_errors": ["Against 15 barriers of small molecules on Ru, Rh, Ir and NiAl, derived from measurements (three are those of functionals that match molecular beams, one of them RPBE), the mean absolute error was 0.41 eV (46% of the mean size) in rev-vdW-DF2, 0.50 (55%) in r²SCAN+rVV10, 0.35 (39%) in optB88-vdW and 0.16 (18%) in RPBE. On average rev-vdW-DF2 put the 7 from the gas 0.56 eV (77%) too low, the 5 splittings on the surface 0.29 eV (31%) too low and the 3 recombinations 0.28 eV (22%) too high. In rev-vdW-DF2, 29 differences between them of over 0.2 eV (0.87 on average) were 58% off, and 86% had the right sign. So rev-vdW-DF2 missed our pass mark (0.2 eV and 25%, with differences under 50% off and 85% right in sign). RPBE met it. Trends between faces are barely tested. No measured case had a halogen, a precursor or a large ligand, or was on Mo or a silicide.", "A random 162 steps were searched again on PET-MAD alone, about three times as hard and from another seed. In rev-vdW-DF2 its top was over 0.1 eV lower (about 14% of a typical barrier) in 24, and that much higher in 11. Only 10 of the lower ones were converged saddles that lead to the products, and those were at most 0.5 eV lower.", "As a test of the program alone, VASP made r²SCAN+rVV10 single points on the same structures for 1099 steps of smaller fragments without spin. Its barriers differed from our DFT code's by a mean 0.004 eV (0.6% of their mean size), and by at most 0.03."], "outcome": "The top is a saddle that was converged on DFT's forces, with a negative curvature along its mode. DFT relaxations from its two sides gave the structures before and after it. Those could stop at 0.05 eV/Å, so either may be a shelf and no true minimum.", "top_above_the_reactants_eV": {"rev-vdW-DF2": 0.2, "r²SCAN+rVV10": 0.27, "optB88-vdW": 0.19, "RPBE": 0.15, "range": "0.12 eV, 59% of their mean size (0.08 eV without RPBE)"}, "reaction_energy_eV": {"rev-vdW-DF2": -0.07, "r²SCAN+rVV10": -0.21, "optB88-vdW": -0.04, "RPBE": -0.33, "range": "0.29 eV, 178% of their mean size (0.17 eV without RPBE)", "signs": "agree"}, "rates": {"about": "By transition-state theory, at kT/h over the highest in free energy of the top and the two sides, with no tunnelling, diffusion or count of equivalent paths. Where two fragments meet, a constant is per site, and is to be multiplied by both coverages. The adsorbate's atoms vibrate harmonically on a rigid slab, with imaginary modes and those under 50 cm⁻¹ raised to that, which understates the entropy of what is loosely bound.", "°C": [200, 300, 400], "forward": {"rev-vdW-DF2_zero_point_change_to_the_top_eV": -0.03, "rev-vdW-DF2_prefactor_over_the_top_at_300_°C_per_s": "1.1e+13", "log10_rate_constant_per_s": {"rev-vdW-DF2": [11.2, 11.6, 11.8], "r²SCAN+rVV10": [10.5, 11.0, 11.3], "optB88-vdW": [11.3, 11.6, 11.8], "RPBE": [11.7, 11.9, 12.1], "range": [1.2, 0.9, 0.8], "range_without_RPBE": [0.8, 0.6, 0.5]}}, "backward": {"rev-vdW-DF2_zero_point_change_to_the_top_eV": 0.0, "rev-vdW-DF2_prefactor_over_the_top_at_300_°C_per_s": "5.7e+11", "log10_rate_constant_per_s": {"rev-vdW-DF2": [8.9, 9.4, 9.8], "r²SCAN+rVV10": [6.6, 7.5, 8.2], "optB88-vdW": [9.2, 9.7, 10.0], "RPBE": [6.6, 7.5, 8.1], "range": [2.6, 2.2, 1.9], "range_without_RPBE": [2.6, 2.2, 1.8]}}}, "in_rev-vdW-DF2": {"apart": {"SiN(CH3)2*": "N to 1 Si; Si to 1 Pt and 1 Si", "N(CH3)2*": "N to 1 Si", "Si*": "Si to 1 Pt and 2 Si"}, "along_the_path": {"before": {"eV_against_the_top_on_the_structures_mesh": -0.21, "parting_N5–Si10_Å": 2.11, "bonded": "N to 1 Si; Si to 1 Pt and 1 Si"}, "top": {"eV_against_the_top_on_the_structures_mesh": 0.0, "parting_N5–Si10_Å": 2.75, "bonded": "N to 1 Si; Si to 2 Pt and 1 Si"}, "after": {"eV_against_the_top_on_the_structures_mesh": -0.18, "parting_N5–Si10_Å": 3.83, "bonded": "N to 1 Si; Si to 2 Pt and 1 Si"}}, "at_the_top": {"bonds_to_the_slab_Å": {"N5–Si(s)": [1.78], "Si10–Si(s)": [2.42], "Si10–Pt(s)": [2.46, 2.9]}, "own_bonds_Å": {"C1–N5": 1.47, "N5–C6": 1.47}, "bader_charge_e": -0.09, "bader_charges_e": {"C1": 0.31, "N5": -1.38, "C6": 0.31, "Si10": 0.56}, "work_function_eV": {"clean": 5.07, "with_it": 4.55}, "d_band_centre_of_the_bonded_atoms_when_clean_eV": -3.4, "largest_move_of_a_slab_atom_Å": 0.16, "wavenumbers_cm-1": "116i 69 86 119 194 209 234 278 291 299 312 518 913 1026 1070 1119 1126 1220 1384 1408 1416 1432 1433 1451 2893 2895 2961 2965 2997 3007", "structure_Å": "C1 0.00 0.00 2.48; H2 0.05 -0.92 1.88; H3 1.02 0.26 2.82; H4 -0.63 -0.19 3.36; N5 -0.59 1.09 1.69; C6 -0.66 2.33 2.46; H7 0.35 2.73 2.69; H8 -1.21 3.10 1.91; H9 -1.18 2.14 3.42; Si10 -3.24 0.70 1.06; Si(s) -0.23 1.20 -0.05; Pt(s) -2.40 1.00 -1.23; Pt(s) -5.13 1.86 -0.81; Si(s) -2.61 -1.39 0.01"}}, "run_times": ["a search for a fragment's poses with the learned potential PET-MAD (106 atoms): 459 s on 16 vCPUs (AMD EPYC).", "a search for a step's saddles with the learned potential PET-MAD (106 atoms): 1,117 s on 16 vCPUs (Intel Xeon).", "rev-vdW-DF2 search for a saddle and its ends in our DFT code, with the learned potential PET-MAD choosing the steps, 2 runs (106 atoms): 514 to 899 s each on 16 vCPUs (AMD EPYC).", "rev-vdW-DF2 relaxation of a slab in our DFT code (96 atoms): 43 s on 16 vCPUs (AMD EPYC).", "rev-vdW-DF2 single point on a slab in our DFT code, with a search for lower electronic states, 3 runs (96 to 106 atoms): 25 to 341 s each on 16 vCPUs (AMD EPYC).", "r²SCAN+rVV10 single point on a slab in our DFT code, with a search for lower electronic states, 2 runs (96 to 106 atoms): 137 to 159 s each on 16 vCPUs (AMD EPYC).", "optB88-vdW single point on a slab in our DFT code, with a search for lower electronic states, 2 runs (96 to 106 atoms): 42 to 117 s each on 16 vCPUs (AMD EPYC, Intel Xeon).", "RPBE single point on a slab in our DFT code, with a search for lower electronic states, 2 runs (96 to 106 atoms): 25 to 82 s each on 16 vCPUs (AMD EPYC, Intel Xeon).", "searches for saddles and their ends with a learned potential, and not DFT (106 atoms): 24 s on one shared H100.", "rev-vdW-DF2 force constants of an adsorbate by finite differences in our DFT code, 2 runs (106 atoms): 955 to 1,915 s each on 16 vCPUs (Intel Xeon)."]}